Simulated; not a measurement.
{"formula": "Na7Co2O6", "space_group": "Cc", "property": "a calculation that gave no result", "of": {"calculation": "a slab", "settings": {"faces": 3, "most_electrons": 3000, "hybrid_electrons": 1650, "states": true, "thickness": 12, "hybrid": true}, "face": "(0 0 1)", "cut": "1 of 2"}, "method": {"name": "a slab, for the crystal as relaxed in r²SCAN+U (U = 2.3 eV on Co)", "program": "dft"}, "notes": ["The remaining notes are on the crystal's structure and ground state.", "In our tests on oxides, the gap in r²SCAN with a U missed measured ones by 0.5 eV on average, and was about as often too wide as too narrow.", "r²SCAN+U can choose the wrong magnetic order, or give one to a crystal that really has none.", "With a U, an order of the d orbitals can distort a crystal far more than it really does."], "caution": "Some of these results are doubtful; see the notes after them.", "structure": {"cell": {"a": 14.459, "b": 5.753, "c": 10.585, "beta": 105.13}, "sites": [["Na", "4a", 0, 0.0324, 0], ["Na", "4a", 0.0499, 0.4597, 0.3904], ["Na", "4a", 0.1027, 0.0993, 0.7853], ["Na", "4a", 0.205, 0.1276, 0.5387], ["Na", "4a", 0.2639, 0.4316, 0.943], ["Na", "4a", 0.3257, 0.1394, 0.3439], ["Na", "4a", 0.4369, 0.0944, 0.0955], ["Co", "4a", 0.143, 0.3868, 0.1564], ["Co", "4a", 0.3893, 0.3858, 0.7317], ["O", "4a", 0.09, 0.3178, 0.6037], ["O", "4a", 0.1438, 0.234, 0.9979], ["O", "4a", 0.1732, 0.264, 0.3207], ["O", "4a", 0.3649, 0.2704, 0.5702], ["O", "4a", 0.3855, 0.2264, 0.8747], ["O", "4a", 0.4376, 0.3318, 0.2693]], "relaxed_in": "r²SCAN+U (U = 2.3 eV on Co)", "starting_structure": "a measured one from the Crystallography Open Database"}, "ground_state": {"method": "r²SCAN+U", "program": "dft", "energy_above_hull_meV_per_atom": 5, "magnetic_order": "ferrimagnetic"}, "notes_on_the_results": {"notes": ["Those differ slightly, which adds to the error of any difference between the runs, and can by itself fail a check.", "The slab of (0 0 1) gave no values. A run needed more time or memory than it was given.", "The remaining notes are on the crystal's structure and ground state.", "The crystal's relaxation began in space group C2/c with 30 atoms in the primitive cell, and didn't keep that symmetry."]}, "run_times": {"this_calculation": ["The learned potential PET-OMat, first guess at the structure, which DFT may not use (30 atoms): 12 s on 4 vCPUs (Intel Xeon).", "The learned potential PET-OMat, screening and relaxations of candidate slabs, 4 runs: from 79 s (at most 96 atoms, 1 face) to 9.8 min (at most 200 atoms, 5 faces) on 16 vCPUs (AMD EPYC), summing to 23 min.", "r²SCAN+U single point, with its SCF unconverged, 6 runs (90 atoms, spin-polarised, cell with vacuum): from 17 min (8 k-points) to 89 min (12 k-points) on 16 vCPUs, summing to 4.7 h.", "r²SCAN+U single point, with its SCF unconverged (90 atoms, 60 k-points, spin-polarised, cell with vacuum): 2.4 h on 32 vCPUs (Intel Xeon).", "r²SCAN+U single point, 3 runs (90 atoms, spin-polarised, cell with vacuum): from 48 min (6 k-points) to 3.7 h (8 k-points) on 32 vCPUs (Intel Xeon), summing to 6.2 h.", "r²SCAN+U single point (90 atoms, 8 k-points, spin-polarised, cell with vacuum): 30 min on 16 vCPUs (Intel Xeon).", "r²SCAN+U single point, 7 runs (spin-polarised): from 10 s (30 atoms, 32 k-points) to 90 min (90 atoms, 42 k-points, cell with vacuum) on 16 vCPUs, summing to 1.9 h.", "r²SCAN+U single point, unfinished, 4 runs (90 atoms, spin-polarised, cell with vacuum): from 16 min (60 k-points) to 5.0 h (6 k-points) on 32 vCPUs (Intel Xeon), summing to 15 h.", "r²SCAN+U single point, out of memory (90 atoms, 8 k-points, spin-polarised, cell with vacuum): 4 s on 16 vCPUs (AMD EPYC).", "r²SCAN+U single point, out of memory (90 atoms, 60 k-points, spin-polarised, cell with vacuum): 23 s on 32 vCPUs (Intel Xeon).", "r²SCAN+U relaxation in a fixed cell, 2 runs (spin-polarised): 29 s (30 atoms, 30 k-points, 7 steps) and 2.5 min (60 atoms, 6 k-points, cell with vacuum, 11 steps) on 16 vCPUs (AMD EPYC).", "r²SCAN+U single point with band energies (30 atoms, 25 k-points, bands at 1 k-point, spin-polarised): 20 s on 16 vCPUs (Intel Xeon).", "HSE06 single point with band energies (30 atoms, 25 k-points, bands at 2 k-points, spin-polarised): 67 s on 16 vCPUs (AMD EPYC).", "Together these used 884 vCPU-hours."]}}